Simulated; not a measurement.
{"formula": "Sc6Bi5Sb", "space_group": "C2/m", "property": "plasma frequency and Fermi velocity", "method": {"name": "r²SCAN+rVV10", "program": "The DFT code and BoltzTraP2 26.3.1", "known_error": "In our tests on 28 metals, its plasma frequencies missed the measured ones by 13% in the median and were mostly too high, most of all in the magnets Fe and FeSn, at 1.7 and 2.6 times the measured."}, "notes": ["BoltzTraP2 interpolated the bands from 205 irreducible k-points. The sums over the Fermi surface are at 300 K, without spin–orbit coupling. The plasma frequency is Drude's, unscreened. All electrons are taken to have one mean free path λ, which isn't calculated. Correlations that make electrons heavier are left out."], "structure": {"cell": {"a": 7.302, "b": 12.642, "c": 7.307, "beta": 109.45}, "sites": [["Sc", "4i", 0.2541, 0, 0.749], ["Sc", "8j", 0.2468, 0.3354, 0.7471], ["Bi", "2a", 0, 0, 0], ["Bi", "4g", 0, 0.3317, 0], ["Bi", "4h", 0, 0.1663, 0.5], ["Sb", "2d", 0, 0.5, 0.5]], "relaxed_in": "r²SCAN+rVV10", "starting_structure": "a calculated one from the Alexandria database"}, "values": {"plasma_frequency_eV": 2.56, "rms_fermi_velocity_1e5_m_per_s": 6.63, "resistivity_times_mean_free_path_1e-16_ohm_m2": 50.9, "lowest_plasma_frequency_eV": 2.52, "highest_plasma_frequency_eV": 2.6, "resistivity_times_mean_free_path_along_best_axis_1e-16_ohm_m2": 49.4, "resistivity_times_mean_free_path_along_worst_axis_1e-16_ohm_m2": 53.4}, "ground_state": {"method": "r²SCAN+rVV10", "program": "dft", "energy_above_hull_meV_per_atom": 7, "magnetic_order": "none"}, "notes_on_the_results": {"notes": ["The plasma frequency is 2.60 eV at 15° from [10−1], 2.57 at 15° from [101] and 2.52 along b, with a root mean square of 2.56. On their own k-mesh, these sums have 0.15 states per eV and atom at the Fermi level.", "The resistivity times λ is 49.4 × 10⁻¹⁶ Ω m² at 11° from [10−1], 50.2 at 11° from [101] and 53.4 along b, with a harmonic mean of 50.9."]}, "run_times": {"this_property": ["r²SCAN+rVV10 single point with band energies, 3 runs (12 atoms, 160 k-points): from 15 s (bands at 77 k-points) to 34 s (bands at 320 k-points) on 16 vCPUs (AMD EPYC), summing to 75 s.", "BoltzTraP2, band interpolation and Boltzmann transport, 2 runs (12 atoms, 6 bands): 4 s (205 irreducible k-points) and 5 s (77 irreducible k-points) on 4 vCPUs (Intel Xeon).", "Together these used 21 vCPU-minutes."]}}